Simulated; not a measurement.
{"material": "Ba₀.₅Sr₀.₅Zr₀.₂₅Sn₀.₇₅O₃/KTa₀.₅Nb₀.₅O₃ on PrScO₃(001)", "family": "junctions of perovskite oxides", "design": {"substrate": "PrScO3", "face": "001", "first": "Ba0.5Sr0.5Zr0.25Sn0.75O3", "second": "KTa0.5Nb0.5O3"}, "junction": "Ba₀.₅Sr₀.₅Zr₀.₂₅Sn₀.₇₅O₃/KTa₀.₅Nb₀.₅O₃ on PrScO₃(001)", "structure": "perovskite", "substrate": "PrScO₃", "face": "(001)", "method": {"program": "dft", "version": "0.2.0 for most permittivities and relaxations of superlattices", "settings": "PAW at 520 eV. Each layer is relaxed in r²SCAN as a strained bulk crystal. Its band edges are those of a dielectric-dependent hybrid, which is PBE0 with its share of exact exchange set once to the inverse of the layer's electronic permittivity in r²SCAN. r²SCAN adds the shifts from a finer k-mesh and from spin–orbit coupling. The potentials at the atoms of an r²SCAN superlattice line up the two layers, whose middles are held while the interfaces relax, and the barriers are the mean of its two interfaces'."}, "check_against_measurements": {"summary": "The barrier for holes was compared with five measured junctions (Schafranek et al., 2011; Treske et al., 2015; Baniecki et al., 2017; Kim et al., 2019; Hoffmann et al., 2026), which are too few for a verdict. Two of the five are photoemission values that their authors think 0.3 and 0.4 eV too small, and two more junctions were left out since laboratories disagree. Its mean error was 0.58 eV in a value, more than the measured values' mean size of 0.34 eV, and 0.43 eV in a change between two junctions, which beats predicting no change (0.73 eV) only through one of the five. Two barriers calculated as 1.1 eV were measured as 0.16 and 0.30 eV, and one calculated as −0.54 eV as 0.15 eV. HSE06, which hadn't been chosen beforehand, did better on the same five, with 0.37 eV in a value and 0.16 eV in a change. The barrier for electrons did worse than predicting no change, with a mean error of 1.2 eV on six junctions, whose values were derived from valence offsets and gaps, or from tunnelling fits that their authors call underestimates (Kim et al., 2017 and 2019; Cho et al., 2021). Alloys and the gaps are unchecked.", "properties": {"barrier for holes": {"bar": "missed, with too few cases, an error in a change of 0.43 eV, against a bar of 0.35 and 0.73 for predicting no change, and an error in a value of 0.58 eV, against a bar of 0.17", "least_change_taken_as_resolved": "0.75 eV"}}, "failed": {"barrier for electrons": "an error in a change of 0.83 eV, against a bar of 0.13 and 0.27 for predicting no change"}}, "warnings": "An alloy is one small ordered cell, the interfaces are undoped, and the atoms don't vibrate. Whether a layer could be grown, or would relax its strain, separate or take another structure, is untested. Each bulk layer keeps a centre of inversion, so a ferroelectric is calculated unpolarised. The superlattice's free planes can polarise. In five junctions with a titanate, barring their moves in the plane changed the r²SCAN line-up by up to 0.05 eV. Relaxed in the DFT code's r²SCAN, eleven alloys' lattice constants lay from 0.1% below to 0.8% above the interpolated ones, so an alloy's strains can be out by that much. Two B cations in equal amounts are in rock-salt order, whose gap may be far from a random alloy's. The layers share an AO plane at one interface and a BO₂ plane at the other, and the barriers are the mean of the two. Those planes leave no charge even where the cations' valences differ, so any electron gas is left out.", "definitions": "The barrier for electrons is the second layer's conduction edge less the first's, and that for holes is the first's valence edge less the second's. Of the four methods, the last is the result, and the only one that the check against measurements speaks of. The substrate only sets the lattice in the plane. Strain is positive under tension, against a lattice that in an alloy is interpolated linearly between calculated ones.", "barriers_from_the_first_layer_into_the_second_eV": {"r²SCAN": {"electrons": -1.387, "holes": 0.002}, "HSE06": {"electrons": -1.336, "holes": -0.091}, "dielectric-dependent hybrid": {"electrons": -1.47, "holes": -0.422}, "that hybrid with spin–orbit coupling": {"electrons": -1.551, "holes": -0.421}}, "calculated_alignment": "straddling (type I)", "layers": [{"material": "Ba₀.₅Sr₀.₅Zr₀.₂₅Sn₀.₇₅O₃", "is_an_ordered_model_of_an_alloy": true, "strains_along_the_cell_vectors_in_the_plane_percent": [-1.7, -1.7], "principal_strains_in_the_plane_percent": [-1.7, -1.7], "strain_along_the_growth_percent": 1.75, "mean_bonds_A": {"Zr–O": 2.076, "Sn–O": 2.051}, "mean_B_O_B_angles_degrees": {"in the plane": 162.8, "across the plane": 179.9}, "electronic_permittivity_r2scan": 4.11, "share_of_exact_exchange": 0.243, "orbitals_of_the_edges_r2scan": {"valence": {"O 2p": 0.984, "Ba 5p": 0.009}, "conduction": {"O 2s": 0.225, "O 2p": 0.188, "Zr 5s": 0.026, "Zr 4d": 0.007, "Sn 5s": 0.459, "Ba 5s": 0.006, "Ba 6s": 0.045, "Sr 5s": 0.036}}, "gap_eV": {"r²SCAN": 3.553, "HSE06": 4.503, "dielectric-dependent hybrid": 5.176, "that hybrid with spin–orbit coupling": 5.179}, "structure_before_relaxing_A": {"symbols": ["O", "O", "O", "O", "O", "O", "O", "O", "O", "O", "O", "O", "Zr", "Sn", "Sn", "Sn", "Ba", "Sr", "Ba", "Sr"], "cell": [[5.708, 0.0, 0.0], [0.0, 5.708, 0.0], [0.0, 0.0, 8.297164]], "positions": [[1.2843, 1.5697, -0.207438], [4.1383, 1.2843, 0.207438], [1.5697, 4.4237, -0.207438], [4.4237, 4.1383, 0.207438], [0.285388, 0.0, 2.074291], [2.568612, 2.854, 2.074291], [1.5697, 1.2843, 4.356019], [4.4237, 1.5697, 3.941144], [1.2843, 4.1383, 4.356019], [4.1383, 4.4237, 3.941144], [-0.285388, 0.0, 6.222873], [3.139388, 2.854, 6.222873], [0.0, 0.0, 0.0], [2.854, 2.854, 0.0], [0.0, 0.0, 4.148582], [2.854, 2.854, 4.148582], [2.854, 0.0, 2.074291], [0.0, 2.854, 2.074291], [2.854, 0.0, 6.222873], [0.0, 2.854, 6.222873]]}, "structure_after_relaxing_A": {"symbols": ["O", "O", "O", "O", "O", "O", "O", "O", "O", "O", "O", "O", "Zr", "Sn", "Sn", "Sn", "Ba", "Sr", "Ba", "Sr"], "cell": [[5.708, 0.0, 0.0], [0.0, 5.708, 0.0], [0.000222, -0.00022, 8.355535]], "positions": [[1.195413, 1.684351, 8.354551], [4.066105, 1.233977, 0.000456], [1.642117, 4.473803, 8.355079], [4.512809, 4.023429, 0.000985], [0.000894, -1e-06, 2.108404], [2.852162, 2.853812, 2.100249], [1.608836, 1.246707, 4.178482], [4.515125, 1.662276, 4.176878], [1.193097, 4.045504, 4.178658], [4.099386, 4.461073, 4.177053], [5.707328, -0.000218, 6.247131], [2.85606, 2.853968, 6.255286], [-0.0, -0.0, 0.0], [2.854, 2.854, 0.0], [0.000111, -0.00011, 4.177768], [2.854111, 2.85389, 4.177768], [2.854266, -2.5e-05, 2.105936], [0.000615, 2.85405, 2.115447], [2.853956, -0.000195, 6.249599], [-0.000393, 2.85373, 6.240089]]}}, {"material": "KTa₀.₅Nb₀.₅O₃", "is_an_ordered_model_of_an_alloy": true, "strains_along_the_cell_vectors_in_the_plane_percent": [1.08, 1.08], "principal_strains_in_the_plane_percent": [1.08, 1.08], "strain_along_the_growth_percent": -0.39, "mean_bonds_A": {"Ta–O": 2.006, "Nb–O": 2.01}, "mean_B_O_B_angles_degrees": {"in the plane": 180.0, "across the plane": 180.0}, "electronic_permittivity_r2scan": 5.35, "share_of_exact_exchange": 0.187, "orbitals_of_the_edges_r2scan": {"valence": {"O 2p": 1.0}, "conduction": {"O 2p": 0.005, "Ta 5d": 0.419, "Nb 4d": 0.576}}, "gap_eV": {"r²SCAN": 2.167, "HSE06": 3.076, "dielectric-dependent hybrid": 3.283, "that hybrid with spin–orbit coupling": 3.208}, "structure_before_relaxing_A": {"symbols": ["O", "O", "O", "O", "O", "O", "O", "O", "O", "O", "O", "O", "Ta", "Nb", "Nb", "Ta", "K", "K", "K", "K"], "cell": [[5.708, 0.0, 0.0], [0.0, 5.708, 0.0], [0.0, 0.0, 7.934683]], "positions": [[1.2843, 1.5697, -0.198369], [4.1383, 1.2843, 0.198369], [1.5697, 4.4237, -0.198369], [4.4237, 4.1383, 0.198369], [0.285398, 0.0, 1.983671], [2.568602, 2.854, 1.983671], [1.2843, 1.5697, 4.16571], [4.1383, 1.2843, 3.768973], [1.5697, 4.4237, 4.16571], [4.4237, 4.1383, 3.768973], [-0.285398, 0.0, 5.951013], [3.139398, 2.854, 5.951013], [0.0, 0.0, 0.0], [2.854, 2.854, 0.0], [0.0, 0.0, 3.967342], [2.854, 2.854, 3.967342], [2.854, 0.0, 1.983671], [0.0, 2.854, 1.983671], [2.854, 0.0, 5.951013], [0.0, 2.854, 5.951013]]}, "structure_after_relaxing_A": {"symbols": ["O", "O", "O", "O", "O", "O", "O", "O", "O", "O", "O", "O", "Ta", "Nb", "Nb", "Ta", "K", "K", "K", "K"], "cell": [[5.708, 0.0, 0.0], [0.0, 5.708, 0.0], [-0.000453, 0.0, 7.954795]], "positions": [[1.424413, 1.4245, 7.954647], [4.283797, 1.424814, 0.000147], [1.423749, 4.283186, 7.954648], [4.283134, 4.2835, 0.000148], [4.8e-05, -7.1e-05, 1.989385], [2.853725, 2.853929, 1.988013], [1.429571, 1.429186, 3.977544], [4.278639, 1.4295, 3.977249], [1.428907, 4.2785, 3.977545], [4.277976, 4.278814, 3.977251], [5.707499, 7.1e-05, 5.96541], [2.853821, 2.854071, 5.966782], [-0.0, 0.0, -0.0], [2.854, 2.854, -0.0], [-0.000227, 0.0, 3.977397], [2.853773, 2.854, 3.977397], [2.853715, -4.1e-05, 1.988554], [5.9e-05, 2.853959, 1.988843], [2.853832, 4.1e-05, 5.966241], [-0.000512, 2.854041, 5.965952]]}}], "superlattice": {"thicknesses_A": {"Ba₀.₅Sr₀.₅Zr₀.₂₅Sn₀.₇₅O₃": 23.0, "KTa₀.₅Nb₀.₅O₃": 25.9}, "atoms_held": [1, 3, 6, 8, 11, 14, 17, 20, 23, 26, 29, 31, 34, 36, 39, 42, 45, 48, 51, 53, 56, 59, 63, 66, 70, 73, 76, 79, 82, 85, 89, 92, 95, 98, 102, 105, 108, 111, 115, 118], "structure_before_relaxing_A": {"symbols": ["O", "O", "O", "O", "O", "O", "O", "O", "O", "O", "O", "O", "O", "O", "O", "O", "O", "O", "O", "O", "O", "O", "O", "O", "O", "O", "O", "O", "O", "O", "O", "O", "O", "Zr", "Zr", "Zr", "Sn", "Sn", "Sn", "Sn", "Sn", "Sn", "Sn", "Sn", "Ba", "Ba", "Ba", "Sr", "Sr", "Sr", "Ba", "Ba", "Sr", "Sr", "Sr", "O", "O", "O", "O", "O", "O", "O", "O", "O", "O", "O", "O", "O", "O", "O", "O", "O", "O", "O", "O", "O", "O", "O", "O", "O", "O", "O", "O", "O", "O", "O", "O", "O", "O", "O", "O", "O", "O", "O", "Ta", "Ta", "Ta", "Nb", "Nb", "Nb", "Nb", "Nb", "Nb", "Nb", "Ta", "Ta", "Ta", "K", "K", "K", "K", "K", "K", "K", "K", "K", "K", "K", "K", "K"], "cell": [[5.708, 0.0, 0.0], [0.0, 5.708, 0.0], [-0.000862, -0.000605, 48.830805]], "positions": [[1.194329, 1.683966, 48.829821], [1.195413, 1.684351, 8.354551], [1.195635, 1.684131, 16.710086], [4.066327, 1.233757, 8.355991], [4.066549, 1.233537, 16.711526], [1.641033, 4.473418, 48.830349], [1.642117, 4.473803, 8.355079], [1.642339, 4.473583, 16.710614], [4.513031, 4.023209, 8.35652], [4.513253, 4.022989, 16.712055], [0.000894, -1e-06, 2.108404], [0.001116, 5.707779, 10.463939], [0.001338, 5.707559, 18.819474], [2.852162, 2.853812, 2.100249], [2.852384, 2.853592, 10.455784], [2.852606, 2.853372, 18.811319], [1.608836, 1.246707, 4.178482], [1.609058, 1.246487, 12.534017], [1.60928, 1.246267, 20.889552], [4.515125, 1.662276, 4.176878], [4.515347, 1.662056, 12.532413], [4.515569, 1.661836, 20.887948], [1.193097, 4.045504, 4.178658], [1.193319, 4.045284, 12.534193], [1.193541, 4.045064, 20.889728], [4.099386, 4.461073, 4.177053], [4.099608, 4.460853, 12.532588], [4.09983, 4.460633, 20.888123], [5.707328, 5.707782, 6.247131], [5.70755, 5.707562, 14.602666], [2.85606, 2.853968, 6.255286], [2.856282, 2.853748, 14.610821], [2.856504, 2.853528, 22.966356], [0.0, -0.0, -0.0], [0.000222, 5.70778, 8.355535], [0.000444, 5.70756, 16.71107], [2.854222, 2.85378, 8.355535], [2.854444, 2.85356, 16.71107], [0.000111, 5.70789, 4.177768], [0.000333, 5.70767, 12.533303], [0.000555, 5.70745, 20.888838], [2.854111, 2.85389, 4.177768], [2.854333, 2.85367, 12.533303], [2.854555, 2.85345, 20.888838], [2.854266, -2.5e-05, 2.105936], [2.854488, 5.707755, 10.461471], [2.85471, 5.707535, 18.817006], [0.000615, 2.85405, 2.115447], [0.000837, 2.85383, 10.470982], [0.001059, 2.85361, 18.826517], [2.853956, 5.707805, 6.249599], [2.854178, 5.707585, 14.605134], [5.707607, 2.85373, 6.240089], [-0.000171, 2.85351, 14.595624], [5.1e-05, 2.85329, 22.951159], [1.425363, 1.423895, 24.966272], [1.42491, 1.423895, 32.921067], [1.424457, 1.423895, 40.875862], [4.284294, 1.424209, 24.966567], [4.283841, 1.424209, 32.921362], [4.283388, 1.424209, 40.876157], [4.283797, 1.424814, 0.000147], [1.424699, 4.282581, 24.966273], [1.424246, 4.282581, 32.921068], [1.423793, 4.282581, 40.875863], [4.283631, 4.282895, 24.966568], [4.283178, 4.282895, 32.921363], [4.282725, 4.282895, 40.876158], [4.283134, 4.2835, 0.000148], [0.000545, 5.707324, 26.955805], [9.2e-05, 5.707324, 34.9106], [-0.000361, 5.707324, 42.865395], [2.854222, 2.853324, 26.954433], [2.853769, 2.853324, 34.909228], [2.853316, 2.853324, 42.864023], [1.430068, 1.428581, 28.943964], [1.429615, 1.428581, 36.898759], [1.429162, 1.428581, 44.853554], [4.279136, 1.428895, 28.943669], [4.278683, 1.428895, 36.898464], [4.27823, 1.428895, 44.853259], [1.429404, 4.277895, 28.943965], [1.428951, 4.277895, 36.89876], [1.428498, 4.277895, 44.853555], [4.278473, 4.278209, 28.943671], [4.27802, 4.278209, 36.898466], [4.277567, 4.278209, 44.853261], [0.000449, 5.707466, 22.977035], [-4e-06, 5.707466, 30.93183], [-0.000457, 5.707466, 38.886625], [5.70709, -0.000534, 46.84142], [2.854318, 2.853466, 30.933202], [2.853865, 2.853466, 38.887997], [2.853412, 2.853466, 46.842792], [0.000497, 5.707395, 24.96642], [4.4e-05, 5.707395, 32.921215], [-0.000409, 5.707395, 40.87601], [2.854497, 2.853395, 24.96642], [2.854044, 2.853395, 32.921215], [2.853591, 2.853395, 40.87601], [2.854, 2.854, 0.0], [0.00027, 5.707395, 28.943817], [-0.000183, 5.707395, 36.898612], [-0.000636, 5.707395, 44.853407], [2.85427, 2.853395, 28.943817], [2.853817, 2.853395, 36.898612], [2.853364, 2.853395, 44.853407], [2.854212, 5.707354, 26.954974], [2.853759, 5.707354, 34.909769], [2.853306, 5.707354, 42.864564], [0.000556, 2.853354, 26.955263], [0.000103, 2.853354, 34.910058], [-0.00035, 2.853354, 42.864853], [2.854782, 5.707436, 22.977866], [2.854329, 5.707436, 30.932661], [2.853876, 5.707436, 38.887456], [2.853423, -0.000564, 46.842251], [-1.5e-05, 2.853436, 30.932372], [-0.000468, 2.853436, 38.887167], [5.707079, 2.853436, 46.841962]]}, "structure_after_relaxing_A": {"symbols": ["O", "O", "O", "O", "O", "O", "O", "O", "O", "O", "O", "O", "O", "O", "O", "O", "O", "O", "O", "O", "O", "O", "O", "O", "O", "O", "O", "O", "O", "O", "O", "O", "O", "Zr", "Zr", "Zr", "Sn", "Sn", "Sn", "Sn", "Sn", "Sn", "Sn", "Sn", "Ba", "Ba", "Ba", "Sr", "Sr", "Sr", "Ba", "Ba", "Sr", "Sr", "Sr", "O", "O", "O", "O", "O", "O", "O", "O", "O", "O", "O", "O", "O", "O", "O", "O", "O", "O", "O", "O", "O", "O", "O", "O", "O", "O", "O", "O", "O", "O", "O", "O", "O", "O", "O", "O", "O", "O", "O", "Ta", "Ta", "Ta", "Nb", "Nb", "Nb", "Nb", "Nb", "Nb", "Nb", "Ta", "Ta", "Ta", "K", "K", "K", "K", "K", "K", "K", "K", "K", "K", "K", "K", "K"], "cell": [[5.708, 0.0, 0.0], [0.0, 5.708, 0.0], [-0.000862, -0.000605, 48.830805]], "positions": [[1.397323, 1.531898, 48.983799], [1.195413, 1.684351, 8.354551], [1.188852, 1.68963, 16.711416], [4.066327, 1.233757, 8.355991], [4.058546, 1.225394, 16.730251], [1.510121, 4.286418, 48.964121], [1.642117, 4.473803, 8.355079], [1.651403, 4.48226, 16.717888], [4.513031, 4.023209, 8.35652], [4.518499, 4.016119, 16.717183], [-0.002162, 0.004055, 2.13351], [0.001116, 5.707779, 10.463939], [0.009077, 5.696831, 18.830004], [2.85738, 2.851828, 2.098285], [2.852384, 2.853592, 10.455784], [2.837847, 2.85748, 18.818813], [1.604619, 1.252755, 4.186483], [1.609058, 1.246487, 12.534017], [1.541482, 1.310416, 20.912642], [4.510358, 1.65926, 4.184127], [4.515347, 1.662056, 12.532413], [4.484096, 1.6271, 20.878585], [1.198406, 4.047833, 4.178047], [1.193319, 4.045284, 12.534193], [1.220361, 4.068787, 20.917939], [4.103869, 4.453946, 4.187128], [4.099608, 4.460853, 12.532588], [4.167521, 4.389226, 20.903967], [5.708674, 5.705804, 6.250214], [5.70755, 5.707562, 14.602666], [2.853294, 2.854574, 6.259431], [2.856282, 2.853748, 14.610821], [2.867154, 2.85185, 23.001227], [-0.000314, -0.007441, 0.033547], [0.000222, 5.70778, 8.355535], [0.001081, 5.706119, 16.720505], [2.854222, 2.85378, 8.355535], [2.853385, 2.853327, 16.716979], [-2.4e-05, 5.707378, 4.18878], [0.000333, 5.70767, 12.533303], [0.000273, 5.701089, 20.902699], [2.854428, 2.85321, 4.186308], [2.854333, 2.85367, 12.533303], [2.854345, 2.850235, 20.89024], [2.853463, -0.002912, 2.113151], [2.854488, 5.707755, 10.461471], [2.855849, 5.707024, 18.861038], [-0.000586, 2.849652, 2.128507], [0.000837, 2.85383, 10.470982], [0.003537, 2.853046, 18.841894], [2.854342, 5.707891, 6.254741], [2.854178, 5.707585, 14.605134], [5.708704, 2.854421, 6.246855], [-0.000171, 2.85351, 14.595624], [0.004237, 2.800692, 22.842719], [1.40212, 1.475737, 24.926447], [1.42491, 1.423895, 32.921067], [1.419714, 1.393411, 40.875877], [4.293803, 1.460352, 24.938497], [4.283841, 1.424209, 32.921362], [4.288251, 1.393321, 40.876031], [4.193479, 1.417242, 0.126315], [1.409817, 4.293272, 24.921558], [1.424246, 4.282581, 32.921068], [1.4339, 4.247559, 40.87275], [4.313287, 4.27966, 24.927419], [4.283178, 4.282895, 32.921363], [4.273829, 4.247419, 40.872523], [4.309619, 4.172459, 0.150979], [0.003249, 5.708067, 26.938626], [9.2e-05, 5.707324, 34.9106], [-0.001181, 5.697907, 42.851853], [2.852322, 2.839105, 26.94314], [2.853769, 2.853324, 34.909228], [2.853086, 2.858988, 42.870131], [1.42068, 1.39569, 28.935439], [1.429615, 1.428581, 36.898759], [1.442036, 1.455812, 44.851353], [4.289329, 1.395682, 28.933668], [4.278683, 1.428895, 36.898464], [4.264993, 1.457643, 44.852273], [1.439126, 4.247256, 28.93378], [1.428951, 4.277895, 36.89876], [1.423364, 4.296137, 44.85333], [4.270456, 4.247614, 28.932076], [4.27802, 4.278209, 36.898466], [4.280426, 4.298039, 44.854566], [-0.008391, 5.750977, 22.998531], [5.6e-05, 5.695983, 30.926886], [-0.000457, 5.707466, 38.886625], [5.709549, 0.019947, 46.790565], [2.855082, 2.834408, 30.926846], [2.853865, 2.853466, 38.887997], [2.852413, 2.86494, 46.874689], [0.000837, 5.611317, 24.941396], [4.4e-05, 5.707395, 32.921215], [-0.000274, 5.822643, 40.883107], [2.856129, 2.750189, 24.936737], [2.854044, 2.853395, 32.921215], [2.85355, 2.97212, 40.870758], [2.853237, 2.847714, 0.010325], [0.00084, 5.832532, 28.936541], [-0.000183, 5.707395, 36.898612], [-0.000921, 5.572482, 44.862493], [2.854571, 2.971602, 28.933588], [2.853817, 2.853395, 36.898612], [2.852798, 2.733301, 44.839108], [2.855569, 5.704989, 26.939064], [2.853759, 5.707354, 34.909769], [2.85429, 5.707857, 42.862188], [0.001765, 2.86482, 26.953408], [0.000103, 2.853354, 34.910058], [-0.000369, 2.842463, 42.863839], [2.850366, 5.672343, 22.906405], [2.854294, 5.734243, 30.937968], [2.853876, 5.707436, 38.887456], [2.852, -0.031734, 46.842043], [0.000282, 2.88616, 30.938065], [-0.000468, 2.853436, 38.887167], [5.703385, 2.812145, 46.852157]]}}, "run_times": ["r²SCAN relaxation of a strained layer in the DFT code, 4 runs (20 atoms): 22 to 50 s each on 16 vCPUs (AMD EPYC).", "r²SCAN bands and permittivity of a strained layer in the DFT code, 2 runs (20 atoms): 50 to 93 s each on 16 vCPUs (AMD EPYC).", "r²SCAN, HSE06, dielectric-dependent hybrid and spin–orbit levels of a strained layer in the DFT code, 2 runs (20 atoms): 164 to 165 s each on 16 vCPUs (AMD EPYC).", "r²SCAN relaxation of the superlattice (120 atoms): 293 s on 16 vCPUs (AMD EPYC)."]}